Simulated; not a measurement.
{"material": "W(110) on Sc₂Si₂O₇(110) (thortveitite structure)", "family": "metal films on oxides and halides", "design": {"metal": "W(110)", "substrate": "Sc2Si2O7(110)"}, "interface": "W(110) on Sc₂Si₂O₇(110) (thortveitite structure)", "metal_structure": "bcc", "model": "A clean film on a clean face, at 0 K. It is strained to a common cell with at least six of its atoms to a layer, and never to a smaller one or a multiple of that, even where the two lattices match, so it usually meets the face at many different sites. The work of adhesion is the work to part them, or twice the metal's surface energy if that is less. The contact angle follows from it by the Young–Dupré equation.", "method": "r²SCAN+rVV10 with PAW at 450 eV, in the DFT code. The learned potential PET-MAD searched for the face's reconstruction and the film's placing, and DFT relaxed the lowest that it found, with the ceramic's lower half held and the film's outer layers rigid. There is no dipole correction. Each material's crystal and surface energy, and an insulator's band edges, were calculated once beforehand, and aren't among this design's timed runs.", "check_against_measurements": {"summary": "The work of adhesion was compared with published wetting, mostly read at second hand (Harding 1970, Ogino 1973, Li 1992, Gladkikh 2015, and others). Nearly all is of liquid drops, whose works were divided by 0.78, the median ratio of the liquids' measured tensions to the calculated surface energies. On 46 pairs, changes were 0.73 J/m² off, against 0.84 for predicting none, but changes of substrate alone were no better than predicting none, and Fe, Co and Ni on silica came out about 1 J/m² too low. So the least change is supported only for a change of metal. A single contact angle, fitted to all pairs, does better, at 0.60. Pairs that reacted in the laboratory were left out, though some are allowed here, such as Ti on MgO. The angle was not scored, and the height and the barrier are unchecked. Three pairs that were found later, on Y₂O₃ and BaTiO₃, were missed by 0.4 to 0.6 J/m², and leave those figures nearly as they are. Only 16 of the listed crystals were compared, so the rest are unchecked, as are films of Sb, Bi and compounds.", "properties": {"work of adhesion": {"bar": "missed, with an error in a change of 0.73 J/m² where at most 0.45 was allowed, and 73% of signs right where 80% were needed", "least_change_taken_as_resolved": "0.8 J/m²"}}, "failed": {"a work of adhesion's change between two substrates": "an error in a change of 0.68 J/m², against a bar of 0.45 and 0.60 for predicting no change"}}, "work_of_adhesion_J_per_m2": 1.3, "work_to_part_J_per_m2": 1.3, "work_to_part_before_sides_relax_J_per_m2": 2.07, "work_to_part_by_PET_MAD_J_per_m2": 0.87, "given_back_as_sides_relax_J_per_m2": {"film": 0.2, "ceramic": 0.57}, "contact_angle_degrees": 132, "metal_surface_energy_J_per_m2": 3.91, "ceramic_surface_energy_mean_of_both_faces_J_per_m2": 1.24, "first_layer_above_highest_ceramic_atom_angstrom": 2.07, "first_layer_to_nearest_ceramic_atom": {"W–O": {"least_angstrom": 2.11, "mean_angstrom": 2.62, "film_atoms": 7, "film_atoms_near_the_least": 4, "near_means_within_angstrom": 0.35}, "W–Sc": {"least_angstrom": 2.86, "mean_angstrom": 3.23, "film_atoms": 7, "film_atoms_near_the_least": 3, "near_means_within_angstrom": 0.35}, "W–Si": {"least_angstrom": 3.22, "mean_angstrom": 3.63, "film_atoms": 7, "film_atoms_near_the_least": 5, "near_means_within_angstrom": 0.35}}, "in_the_top_angstrom_of_a_cell_of_the_bare_face": "2 O, 1 Sc and 1 Si", "area_angstrom2": 49.5, "film_principal_strains": [0.0246, -0.0231], "angle_as_laid_between_film_shortest_in_plane_bond_and_face_shortest_repeat_degrees": 16.4, "k_mesh": [5, 3, 1], "electron_barrier_with_HSE06_edges_eV": 1.88, "ceramic_HSE06_gap_on_its_mesh_eV": 6.42, "barrier_range_over_the_middle_atoms_eV": 0.67, "barrier_definition": "The bulk's HSE06 conduction edge, lined up on the electrostatic potential at the slab's middle atoms, less the slab's r²SCAN+rVV10 Fermi level. The range is the span of those atoms' line-ups. That span is between single sites of a thin, relaxed slab, and isn't the mean's error. In 173 test designs the innermost atoms alone moved the mean by at most about 0.25 eV.", "bulk_HSE06_and_r2SCAN_edges_seconds_on_16_CPUs": 15, "crystals": ["Sc₂Si₂O₇ is indexed in C2/m, with a = 6.503 Å, b = 8.477 Å, c = 4.677 Å, β = 102.8°, as DFT relaxed it. It started from the Crystallography Open Database's entry 1528085, which PET-MAD relaxed first."], "structure_relaxed_by_PET_MAD": {"cell_angstrom": [[-0.718, 5.293, 0.0], [-9.353, 0.0, 0.0], [0.0, 0.0, 29.067]], "elements": ["O", "O", "O", "O", "Sc", "Sc", "Si", "Si", "O", "O", "O", "O", "O", "O", "Si", "Si", "Sc", "Sc", "O", "O", "O", "O", "O", "O", "O", "O", "Sc", "Sc", "Si", "Si", "O", "O", "O", "O", "O", "O", "Si", "Si", "Sc", "Sc", "O", "O", "O", "O", "W", "W", "W", "W", "W", "W", "W", "W", "W", "W", "W", "W", "W", "W", "W", "W", "W", "W", "W", "W", "W", "W", "W", "W", "W", "W", "W", "W"], "positions_angstrom": [[-2.895, 2.841, 5.71], [-7.572, 2.841, 5.71], [-9.265, 0.569, 5.5], [-4.588, 0.569, 5.5], [-2.041, 4.608, 6.15], [-6.718, 4.608, 6.15], [-3.671, 1.584, 6.372], [-8.347, 1.584, 6.372], [-2.584, 0.571, 7.137], [-7.261, 0.571, 7.137], [-4.604, 2.179, 7.575], [-9.28, 2.179, 7.575], [-1.436, 4.307, 8.031], [-6.113, 4.307, 8.031], [-0.545, 3.122, 8.72], [-5.221, 3.122, 8.72], [-2.15, 0.227, 9.165], [-6.827, 0.227, 9.165], [-4.024, 3.803, 9.593], [-8.7, 3.803, 9.593], [-1.494, 2.132, 9.595], [-6.17, 2.132, 9.595], [-3.544, 0.996, 10.495], [-8.23, 0.988, 10.746], [-1.722, 4.604, 10.716], [-6.464, 4.68, 10.797], [-2.901, 2.913, 11.046], [-7.557, 2.901, 11.131], [-5.164, 5.368, 11.478], [-9.86, 5.228, 11.601], [-4.282, 4.241, 12.234], [-8.911, 4.12, 12.359], [-0.607, 0.742, 12.757], [-4.918, 1.231, 12.518], [-2.256, 2.823, 13.041], [-7.069, 2.427, 13.234], [-1.428, 1.65, 13.797], [-5.784, 1.596, 13.836], [-3.554, 4.06, 14.134], [-8.188, 3.772, 14.338], [-4.896, 2.668, 14.7], [-0.329, 2.306, 14.779], [-2.516, 0.732, 14.594], [-6.096, 0.199, 14.626], [-4.478, 3.018, 16.79], [-2.817, 0.752, 16.748], [-1.931, 3.872, 16.931], [-7.07, 2.397, 17.027], [-5.448, 0.061, 16.796], [-9.537, 1.677, 16.783], [-8.743, 4.722, 17.057], [-4.025, 4.618, 19.069], [-2.366, 2.335, 19.045], [-0.766, 0.095, 19.098], [-6.559, 3.876, 19.098], [-4.908, 1.575, 19.058], [-9.164, 3.11, 19.121], [-7.509, 0.861, 19.142], [-4.479, 3.109, 21.331], [-2.835, 0.841, 21.331], [-1.909, 3.866, 21.331], [-7.048, 2.353, 21.331], [-5.404, 0.084, 21.331], [-9.618, 1.597, 21.331], [-8.692, 4.622, 21.331], [-4.016, 4.622, 23.567], [-2.372, 2.353, 23.567], [-0.728, 0.084, 23.567], [-6.586, 3.866, 23.567], [-4.942, 1.597, 23.567], [-9.155, 3.109, 23.567], [-7.511, 0.841, 23.567]]}, "structure_relaxed_by_DFT": {"cell_angstrom": [[-0.718, 5.293, 0.0], [-9.353, 0.0, 0.0], [0.0, 0.0, 29.067]], "elements": ["O", "O", "O", "O", "Sc", "Sc", "Si", "Si", "O", "O", "O", "O", "O", "O", "Si", "Si", "Sc", "Sc", "O", "O", "O", "O", "O", "O", "O", "O", "Sc", "Sc", "Si", "Si", "O", "O", "O", "O", "O", "O", "Si", "Si", "Sc", "Sc", "O", "O", "O", "O", "W", "W", "W", "W", "W", "W", "W", "W", "W", "W", "W", "W", "W", "W", "W", "W", "W", "W", "W", "W", "W", "W", "W", "W", "W", "W", "W", "W"], "positions_angstrom": [[-2.895, 2.841, 5.71], [-7.572, 2.841, 5.71], [-9.265, 0.569, 5.5], [-4.588, 0.569, 5.5], [-2.041, 4.608, 6.15], [-6.718, 4.608, 6.15], [-3.671, 1.584, 6.372], [-8.347, 1.584, 6.372], [-2.584, 0.571, 7.137], [-7.261, 0.571, 7.137], [-4.604, 2.179, 7.575], [-9.28, 2.179, 7.575], [-1.436, 4.307, 8.031], [-6.113, 4.307, 8.031], [-0.545, 3.122, 8.72], [-5.221, 3.122, 8.72], [-2.15, 0.227, 9.165], [-6.827, 0.227, 9.165], [-4.024, 3.803, 9.593], [-8.7, 3.803, 9.593], [-1.494, 2.132, 9.595], [-6.17, 2.132, 9.595], [-3.56, 1.005, 10.424], [-8.242, 0.994, 10.717], [-1.731, 4.606, 10.695], [-6.469, 4.692, 10.781], [-2.921, 2.911, 11.051], [-7.56, 2.902, 11.149], [-5.166, 5.396, 11.445], [-9.877, 5.243, 11.587], [-4.275, 4.284, 12.205], [-8.921, 4.139, 12.335], [-0.631, 0.779, 12.719], [-4.881, 1.321, 12.438], [-2.261, 2.858, 13.012], [-7.075, 2.418, 13.203], [-1.444, 1.681, 13.768], [-5.757, 1.616, 13.775], [-3.561, 4.098, 14.11], [-8.165, 3.811, 14.325], [-4.905, 2.709, 14.638], [-0.371, 2.347, 14.764], [-2.539, 0.764, 14.55], [-6.001, 0.181, 14.505], [-4.496, 3.007, 16.764], [-2.826, 0.778, 16.72], [-1.917, 3.853, 16.884], [-7.079, 2.334, 16.961], [-5.458, 0.057, 16.766], [-9.553, 1.635, 16.739], [-8.736, 4.694, 16.989], [-4.021, 4.596, 18.999], [-2.376, 2.322, 18.99], [-0.753, 0.074, 19.032], [-6.565, 3.847, 19.036], [-4.917, 1.547, 19.014], [-9.164, 3.076, 19.061], [-7.518, 0.827, 19.068], [-4.481, 3.084, 21.264], [-2.837, 0.815, 21.264], [-1.911, 3.84, 21.264], [-7.05, 2.328, 21.264], [-5.406, 0.059, 21.264], [-9.62, 1.572, 21.264], [-8.694, 4.596, 21.264], [-4.018, 4.596, 23.5], [-2.374, 2.328, 23.5], [-0.73, 0.059, 23.5], [-6.587, 3.84, 23.5], [-4.944, 1.572, 23.5], [-9.157, 3.084, 23.5], [-7.513, 0.815, 23.5]]}, "run_times": ["search of a film's placings with PET-MAD (72 atoms): 57 s on 16 vCPUs (AMD EPYC).", "r²SCAN+rVV10 relaxation of a slab, 5 runs (28 to 72 atoms): 17 to 472 s each on 16 vCPUs (AMD EPYC, Intel Xeon).", "r²SCAN+rVV10 levels of a slab (72 atoms): 32 s on 16 vCPUs (AMD EPYC)."]}